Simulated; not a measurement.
{"material": "TiN(001) on Ni₂Si(210) (Co₂Si structure)", "family": "metal films on silicides and a germanide", "design": {"metal": "TiN(001)", "substrate": "Ni2Si(210)"}, "interface": "TiN(001) on Ni₂Si(210) (Co₂Si structure)", "metal_structure": "rock salt", "model": "A clean film on a clean face, at 0 K. It is strained to a common cell with at least six of its atoms to a layer, and never to a smaller one or a multiple of that, even where the two lattices match, so it usually meets the face at many different sites. The work of adhesion is the work to part them, or twice the metal's surface energy if that is less. The contact angle follows from it by the Young–Dupré equation.", "method": "r²SCAN+rVV10 with PAW at 450 eV, in the DFT code. The learned potential PET-MAD searched for the face's reconstruction and the film's placing, and DFT relaxed the lowest that it found, with the ceramic's lower half held and the film's outer layers rigid. There is no dipole correction. The metal's surface energy is for the film's own strain, by r²SCAN+rVV10, with its own PAW datasets and a smooth cutoff centred on 510 eV. The crystal was strained in the plane as the film is, and its planes' spacing was relaxed. A slab of eight such planes, with one cell in the plane and so no room to reconstruct, was relaxed, and counted from that crystal. With no strain that method gives 1.77 J/m², against 1.78 at 450 eV in the DFT code. Each material's crystal, the ceramic's surface energy and an insulator's band edges were calculated once beforehand, and aren't among this design's timed runs. The crystals and edges are from the DFT code, and a surface energy whose method isn't given above is from the DFT code.", "check_against_measurements": {"summary": "No measurement of wetting was found for these crystals, so the values are unchecked. On insulating oxides and halides, the same method's changes were 0.73 J/m² off, against 0.84 for predicting none.", "properties": {}}, "warnings": ["The film is perfectly ordered, and none of its elements is let gather at a face. Its contact angle is only formal."], "caution": "Some of these results are doubtful; see the notes after them.", "work_of_adhesion_J_per_m2": 2.03, "work_to_part_J_per_m2": 2.03, "work_to_part_before_sides_relax_J_per_m2": 3.5, "work_to_part_by_PET_MAD_J_per_m2": 1.11, "given_back_as_sides_relax_J_per_m2": {"film": 1.19, "ceramic": 0.28}, "contact_angle_degrees": 73, "metal_surface_energy_J_per_m2": 1.57, "ceramic_surface_energy_mean_of_both_faces_J_per_m2": 2.19, "first_layer_above_highest_ceramic_atom_angstrom": 1.93, "first_layer_to_nearest_ceramic_atom": {"N–Si": {"least_angstrom": 2.08, "mean_angstrom": 3.15, "film_atoms": 15, "film_atoms_near_the_least": 1, "near_means_within_angstrom": 0.35}, "N–Ni": {"least_angstrom": 2.0, "mean_angstrom": 2.88, "film_atoms": 15, "film_atoms_near_the_least": 3, "near_means_within_angstrom": 0.35}, "Ti–Si": {"least_angstrom": 2.64, "mean_angstrom": 2.97, "film_atoms": 15, "film_atoms_near_the_least": 8, "near_means_within_angstrom": 0.35}, "Ti–Ni": {"least_angstrom": 2.32, "mean_angstrom": 2.7, "film_atoms": 15, "film_atoms_near_the_least": 8, "near_means_within_angstrom": 0.35}}, "in_the_top_angstrom_of_a_cell_of_the_bare_face": "4 Si and 8 Ni", "area_angstrom2": 124.1, "film_principal_strains": [-0.0105, -0.0633], "angle_as_laid_between_film_shortest_in_plane_bond_and_face_shortest_repeat_degrees": 46.6, "k_mesh": [3, 2, 1], "crystals": ["Ni₂Si is indexed in Pnma, with a = 4.908 Å, b = 3.693 Å, c = 6.997 Å, as DFT relaxed it. It started from the Crystallography Open Database's entry 2310985, which PET-MAD relaxed first."], "structure_relaxed_by_PET_MAD": {"cell_angstrom": [[-8.869, 0.0, 0.0], [0.0, -13.993, 0.0], [0.0, 0.0, 28.745]], "elements": ["Si", "Si", "Si", "Si", "Ni", "Ni", "Ni", "Ni", "Ni", "Ni", "Ni", "Ni", "Ni", "Ni", "Ni", "Ni", "Ni", "Ni", "Ni", "Ni", "Si", "Si", "Si", "Si", "Si", "Si", "Si", "Si", "Ni", "Ni", "Ni", "Ni", "Ni", "Ni", "Ni", "Ni", "Ni", "Ni", "Ni", "Ni", "Ni", "Ni", "Ni", "Ni", "Si", "Si", "Si", "Si", "Si", "Si", "Si", "Si", "Ni", "Ni", "Ni", "Ni", "Ni", "Ni", "Ni", "Ni", "Ni", "Ni", "Ni", "Ni", "Ni", "Ni", "Ni", "Ni", "Si", "Si", "Si", "Si", "Si", "Si", "Si", "Si", "Ni", "Ni", "Ni", "Ni", "Ni", "Ni", "Ni", "Ni", "Ni", "Ni", "Ni", "Ni", "Ni", "Ni", "Ni", "Ni", "Si", "Si", "Si", "Si", "Si", "Si", "Si", "Si", "Ni", "Ni", "Ni", "Ni", "Ni", "Ni", "Ni", "Ni", "Ni", "Ni", "Ni", "Ni", "Ni", "Ni", "Ni", "Ni", "Si", "Si", "Si", "Si", "Ti", "Ti", "Ti", "Ti", "Ti", "Ti", "Ti", "Ti", "Ti", "Ti", "Ti", "Ti", "Ti", "Ti", "Ti", "N", "N", "N", "N", "N", "N", "N", "N", "N", "N", "N", "N", "N", "N", "N", "Ti", "Ti", "Ti", "Ti", "Ti", "Ti", "Ti", "Ti", "Ti", "Ti", "Ti", "Ti", "Ti", "Ti", "Ti", "N", "N", "N", "N", "N", "N", "N", "N", "N", "N", "N", "N", "N", "N", "N", "Ti", "Ti", "Ti", "Ti", "Ti", "Ti", "Ti", "Ti", "Ti", "Ti", "Ti", "Ti", "Ti", "Ti", "Ti", "N", "N", "N", "N", "N", "N", "N", "N", "N", "N", "N", "N", "N", "N", "N", "Ti", "Ti", "Ti", "Ti", "Ti", "Ti", "Ti", "Ti", "Ti", "Ti", "Ti", "Ti", "Ti", "Ti", "Ti", "N", "N", "N", "N", "N", "N", "N", "N", "N", "N", "N", "N", "N", "N", "N"], "positions_angstrom": [[-1.596, -2.66, 5.5], [-1.596, -9.656, 5.5], [-6.028, -0.834, 5.505], [-6.028, -7.83, 5.505], [-3.772, -1.402, 5.677], [-3.772, -8.399, 5.677], [-8.207, -2.094, 5.678], [-8.207, -9.091, 5.678], [-5.788, -3.06, 5.796], [-5.788, -10.057, 5.796], [-1.353, -0.432, 5.795], [-1.353, -7.429, 5.795], [-3.391, -3.896, 6.119], [-3.391, -10.893, 6.119], [-7.825, -6.596, 6.119], [-7.825, -13.593, 6.119], [-5.504, -5.605, 6.186], [-5.504, -12.601, 6.186], [-1.068, -4.884, 6.185], [-1.068, -11.881, 6.185], [-3.207, -6.155, 6.126], [-3.207, -13.152, 6.126], [-7.64, -4.338, 6.125], [-7.64, -11.335, 6.125], [-4.586, -2.676, 7.607], [-4.586, -9.673, 7.607], [-0.152, -0.822, 7.606], [-0.152, -7.818, 7.606], [-2.364, -2.039, 7.647], [-2.364, -9.035, 7.647], [-6.799, -1.458, 7.648], [-6.799, -8.455, 7.648], [-0.03, -3.11, 7.784], [-0.03, -10.106, 7.784], [-4.464, -0.388, 7.783], [-4.464, -7.385, 7.783], [-6.468, -3.942, 8.124], [-6.468, -10.939, 8.124], [-2.033, -6.552, 8.124], [-2.033, -13.548, 8.124], [-8.604, -5.551, 8.273], [-8.604, -12.548, 8.273], [-4.169, -4.944, 8.274], [-4.169, -11.94, 8.274], [-6.369, -6.212, 8.234], [-6.369, -13.209, 8.234], [-1.935, -4.281, 8.233], [-1.935, -11.278, 8.233], [-7.666, -2.701, 9.642], [-7.666, -9.698, 9.642], [-3.232, -0.797, 9.642], [-3.232, -7.794, 9.642], [-5.446, -2.051, 9.647], [-5.446, -9.048, 9.647], [-1.012, -1.447, 9.647], [-1.012, -8.444, 9.647], [-3.131, -3.079, 9.795], [-3.131, -10.076, 9.795], [-7.565, -0.419, 9.795], [-7.565, -7.416, 9.795], [-0.706, -3.911, 10.156], [-0.69, -10.908, 10.155], [-5.134, -6.573, 10.184], [-5.134, -13.594, 10.18], [-2.844, -5.535, 10.324], [-2.841, -12.517, 10.279], [-7.247, -4.954, 10.329], [-7.255, -11.955, 10.302], [-0.619, -6.194, 10.28], [-0.622, -13.21, 10.259], [-5.022, -4.286, 10.307], [-5.04, -11.276, 10.294], [-6.314, -0.788, 11.803], [-6.288, -7.767, 11.764], [-1.917, -2.739, 11.791], [-1.882, -9.723, 11.749], [-4.096, -1.558, 11.701], [-4.097, -8.48, 11.667], [-8.54, -2.044, 11.668], [-8.542, -9.023, 11.685], [-6.249, -3.076, 11.788], [-6.22, -10.051, 11.851], [-1.813, -0.467, 11.79], [-1.79, -7.417, 11.836], [-3.846, -3.979, 12.264], [-3.804, -10.93, 12.268], [-8.191, -6.595, 12.138], [-8.234, -13.614, 12.157], [-1.491, -4.938, 12.304], [-1.49, -11.995, 12.247], [-5.87, -5.494, 12.462], [-5.891, -12.483, 12.317], [-3.695, -6.251, 12.398], [-3.772, -13.271, 12.234], [-8.047, -4.296, 12.427], [-8.147, -11.276, 12.321], [-0.637, -0.793, 13.81], [-0.578, -7.804, 13.786], [-5.176, -2.711, 13.773], [-5.029, -9.79, 13.895], [-7.218, -1.59, 13.848], [-7.187, -8.58, 13.762], [-2.861, -2.186, 13.918], [-2.808, -8.91, 13.75], [-0.434, -3.034, 13.818], [-0.457, -10.073, 13.89], [-4.933, -0.459, 13.842], [-4.897, -7.463, 13.988], [-7.014, -4.139, 14.642], [-6.936, -10.997, 14.234], [-2.463, -6.475, 14.259], [-2.51, -13.548, 14.051], [-4.327, -4.496, 14.799], [-4.606, -12.125, 14.688], [-0.151, -5.564, 14.185], [-0.181, -12.533, 14.252], [-2.018, -4.291, 14.74], [-2.432, -11.195, 14.214], [-6.911, -6.414, 14.276], [-6.873, -13.27, 14.207], [-11.932, -22.426, 16.265], [-11.94, -19.689, 16.858], [-11.943, -16.777, 16.816], [-11.92, -14.006, 16.328], [-11.93, -25.193, 16.9], [-8.981, -22.444, 16.879], [-8.96, -19.633, 16.67], [-8.958, -16.772, 16.291], [-8.979, -13.984, 16.817], [-8.982, -25.217, 16.413], [-14.915, -22.417, 16.346], [-14.871, -19.644, 16.799], [-14.888, -16.792, 16.734], [-14.867, -14.01, 16.778], [-14.907, -25.184, 16.84], [-13.402, -21.081, 16.85], [-13.403, -18.237, 16.79], [-13.384, -15.38, 16.809], [-13.393, -12.602, 16.74], [-13.403, -23.744, 16.854], [-10.483, -21.065, 16.866], [-10.434, -18.195, 16.755], [-10.446, -15.4, 16.853], [-10.47, -12.611, 16.914], [-10.47, -23.8, 16.894], [-7.483, -21.045, 16.872], [-7.505, -18.183, 16.723], [-7.516, -15.422, 16.835], [-7.51, -12.583, 16.931], [-7.503, -23.812, 16.851], [-13.411, -23.779, 18.966], [-13.411, -21.03, 18.979], [-13.411, -18.213, 18.988], [-13.398, -15.401, 18.949], [-13.398, -12.619, 19.005], [-10.46, -23.805, 18.973], [-10.464, -21.016, 18.982], [-10.435, -18.202, 18.959], [-10.454, -15.41, 18.949], [-10.457, -12.611, 18.978], [-7.495, -23.807, 18.975], [-7.488, -21.009, 18.974], [-7.514, -18.198, 18.973], [-7.507, -15.422, 18.967], [-7.507, -12.605, 18.988], [-11.93, -22.408, 19.025], [-11.928, -19.611, 18.948], [-11.926, -16.814, 18.926], [-11.929, -14.011, 18.986], [-11.937, -25.202, 18.967], [-8.973, -22.41, 18.957], [-8.973, -19.605, 18.893], [-8.976, -16.811, 18.969], [-8.976, -14.013, 18.941], [-8.978, -25.202, 18.978], [-14.892, -22.408, 18.992], [-14.889, -19.607, 18.92], [-14.887, -16.814, 18.896], [-14.883, -14.011, 18.922], [-14.88, -25.202, 18.939], [-11.931, -22.406, 21.133], [-11.931, -19.608, 21.133], [-11.931, -16.809, 21.133], [-11.931, -14.011, 21.133], [-11.931, -25.205, 21.133], [-8.975, -22.406, 21.133], [-8.975, -19.608, 21.133], [-8.975, -16.809, 21.133], [-8.975, -14.011, 21.133], [-8.975, -25.205, 21.133], [-14.887, -22.406, 21.133], [-14.887, -19.608, 21.133], [-14.887, -16.809, 21.133], [-14.887, -14.011, 21.133], [-14.887, -25.205, 21.133], [-13.409, -21.007, 21.133], [-13.409, -18.209, 21.133], [-13.409, -15.41, 21.133], [-13.409, -12.611, 21.133], [-13.409, -23.806, 21.133], [-10.453, -21.007, 21.133], [-10.453, -18.209, 21.133], [-10.453, -15.41, 21.133], [-10.453, -12.611, 21.133], [-10.453, -23.806, 21.133], [-7.497, -21.007, 21.133], [-7.497, -18.209, 21.133], [-7.497, -15.41, 21.133], [-7.497, -12.611, 21.133], [-7.497, -23.806, 21.133], [-13.409, -23.806, 23.245], [-13.409, -21.007, 23.245], [-13.409, -18.209, 23.245], [-13.409, -15.41, 23.245], [-13.409, -12.611, 23.245], [-10.453, -23.806, 23.245], [-10.453, -21.007, 23.245], [-10.453, -18.209, 23.245], [-10.453, -15.41, 23.245], [-10.453, -12.611, 23.245], [-7.497, -23.806, 23.245], [-7.497, -21.007, 23.245], [-7.497, -18.209, 23.245], [-7.497, -15.41, 23.245], [-7.497, -12.611, 23.245], [-11.931, -22.406, 23.245], [-11.931, -19.608, 23.245], [-11.931, -16.809, 23.245], [-11.931, -14.011, 23.245], [-11.931, -25.205, 23.245], [-8.975, -22.406, 23.245], [-8.975, -19.608, 23.245], [-8.975, -16.809, 23.245], [-8.975, -14.011, 23.245], [-8.975, -25.205, 23.245], [-14.887, -22.406, 23.245], [-14.887, -19.608, 23.245], [-14.887, -16.809, 23.245], [-14.887, -14.011, 23.245], [-14.887, -25.205, 23.245]]}, "structure_relaxed_by_DFT": {"cell_angstrom": [[-8.869, 0.0, 0.0], [0.0, -13.993, 0.0], [0.0, 0.0, 28.745]], "elements": ["Si", "Si", "Si", "Si", "Ni", "Ni", "Ni", "Ni", "Ni", "Ni", "Ni", "Ni", "Ni", "Ni", "Ni", "Ni", "Ni", "Ni", "Ni", "Ni", "Si", "Si", "Si", "Si", "Si", "Si", "Si", "Si", "Ni", "Ni", "Ni", "Ni", "Ni", "Ni", "Ni", "Ni", "Ni", "Ni", "Ni", "Ni", "Ni", "Ni", "Ni", "Ni", "Si", "Si", "Si", "Si", "Si", "Si", "Si", "Si", "Ni", "Ni", "Ni", "Ni", "Ni", "Ni", "Ni", "Ni", "Ni", "Ni", "Ni", "Ni", "Ni", "Ni", "Ni", "Ni", "Si", "Si", "Si", "Si", "Si", "Si", "Si", "Si", "Ni", "Ni", "Ni", "Ni", "Ni", "Ni", "Ni", "Ni", "Ni", "Ni", "Ni", "Ni", "Ni", "Ni", "Ni", "Ni", "Si", "Si", "Si", "Si", "Si", "Si", "Si", "Si", "Ni", "Ni", "Ni", "Ni", "Ni", "Ni", "Ni", "Ni", "Ni", "Ni", "Ni", "Ni", "Ni", "Ni", "Ni", "Ni", "Si", "Si", "Si", "Si", "Ti", "Ti", "Ti", "Ti", "Ti", "Ti", "Ti", "Ti", "Ti", "Ti", "Ti", "Ti", "Ti", "Ti", "Ti", "N", "N", "N", "N", "N", "N", "N", "N", "N", "N", "N", "N", "N", "N", "N", "Ti", "Ti", "Ti", "Ti", "Ti", "Ti", "Ti", "Ti", "Ti", "Ti", "Ti", "Ti", "Ti", "Ti", "Ti", "N", "N", "N", "N", "N", "N", "N", "N", "N", "N", "N", "N", "N", "N", "N", "Ti", "Ti", "Ti", "Ti", "Ti", "Ti", "Ti", "Ti", "Ti", "Ti", "Ti", "Ti", "Ti", "Ti", "Ti", "N", "N", "N", "N", "N", "N", "N", "N", "N", "N", "N", "N", "N", "N", "N", "Ti", "Ti", "Ti", "Ti", "Ti", "Ti", "Ti", "Ti", "Ti", "Ti", "Ti", "Ti", "Ti", "Ti", "Ti", "N", "N", "N", "N", "N", "N", "N", "N", "N", "N", "N", "N", "N", "N", "N"], "positions_angstrom": [[-1.596, -2.66, 5.5], [-1.596, -9.656, 5.5], [-6.028, -0.834, 5.505], [-6.028, -7.83, 5.505], [-3.772, -1.402, 5.677], [-3.772, -8.399, 5.677], [-8.207, -2.094, 5.678], [-8.207, -9.091, 5.678], [-5.788, -3.06, 5.796], [-5.788, -10.057, 5.796], [-1.353, -0.432, 5.795], [-1.353, -7.429, 5.795], [-3.391, -3.896, 6.119], [-3.391, -10.893, 6.119], [-7.825, -6.596, 6.119], [-7.825, -13.593, 6.119], [-5.504, -5.605, 6.186], [-5.504, -12.601, 6.186], [-1.068, -4.884, 6.185], [-1.068, -11.881, 6.185], [-3.207, -6.155, 6.126], [-3.207, -13.152, 6.126], [-7.64, -4.338, 6.125], [-7.64, -11.335, 6.125], [-4.586, -2.676, 7.607], [-4.586, -9.673, 7.607], [-0.152, -0.822, 7.606], [-0.152, -7.818, 7.606], [-2.364, -2.039, 7.647], [-2.364, -9.035, 7.647], [-6.799, -1.458, 7.648], [-6.799, -8.455, 7.648], [-0.03, -3.11, 7.784], [-0.03, -10.106, 7.784], [-4.464, -0.388, 7.783], [-4.464, -7.385, 7.783], [-6.468, -3.942, 8.124], [-6.468, -10.939, 8.124], [-2.033, -6.552, 8.124], [-2.033, -13.548, 8.124], [-8.604, -5.551, 8.273], [-8.604, -12.548, 8.273], [-4.169, -4.944, 8.274], [-4.169, -11.94, 8.274], [-6.369, -6.212, 8.234], [-6.369, -13.209, 8.234], [-1.935, -4.281, 8.233], [-1.935, -11.278, 8.233], [-7.666, -2.701, 9.642], [-7.666, -9.698, 9.642], [-3.232, -0.797, 9.642], [-3.232, -7.794, 9.642], [-5.446, -2.051, 9.647], [-5.446, -9.048, 9.647], [-1.012, -1.447, 9.647], [-1.012, -8.444, 9.647], [-3.131, -3.079, 9.795], [-3.131, -10.076, 9.795], [-7.565, -0.419, 9.795], [-7.565, -7.416, 9.795], [-0.7, -3.914, 10.132], [-0.684, -10.912, 10.132], [-5.127, -6.563, 10.151], [-5.121, -13.586, 10.162], [-2.818, -5.56, 10.322], [-2.806, -12.543, 10.278], [-7.232, -4.936, 10.325], [-7.228, -11.932, 10.302], [-0.579, -6.186, 10.313], [-0.572, -13.196, 10.302], [-4.993, -4.297, 10.325], [-4.993, -11.291, 10.337], [-6.302, -0.803, 11.753], [-6.278, -7.794, 11.698], [-1.908, -2.718, 11.746], [-1.886, -9.692, 11.697], [-4.072, -1.51, 11.698], [-4.068, -8.418, 11.674], [-8.519, -2.07, 11.666], [-8.521, -9.064, 11.672], [-6.225, -3.088, 11.803], [-6.188, -10.06, 11.853], [-1.774, -0.447, 11.803], [-1.739, -7.409, 11.866], [-3.815, -3.951, 12.245], [-3.769, -10.898, 12.281], [-8.146, -6.618, 12.14], [-8.194, -13.639, 12.172], [-1.454, -4.905, 12.282], [-1.448, -11.936, 12.243], [-5.816, -5.544, 12.421], [-5.864, -12.514, 12.318], [-3.618, -6.204, 12.442], [-3.725, -13.23, 12.262], [-8.012, -4.319, 12.428], [-8.086, -11.306, 12.361], [-0.608, -0.814, 13.829], [-0.53, -7.813, 13.817], [-5.13, -2.686, 13.758], [-4.981, -9.757, 13.892], [-7.174, -1.559, 13.824], [-7.142, -8.538, 13.715], [-2.81, -2.187, 13.899], [-2.762, -8.948, 13.743], [-0.401, -3.038, 13.816], [-0.411, -10.057, 13.892], [-4.899, -0.451, 13.834], [-4.827, -7.447, 13.98], [-7.01, -4.093, 14.587], [-6.864, -10.949, 14.236], [-2.418, -6.498, 14.284], [-2.449, -13.533, 14.035], [-4.329, -4.52, 14.742], [-4.542, -12.119, 14.625], [-0.12, -5.588, 14.164], [-0.145, -12.559, 14.224], [-2.015, -4.297, 14.658], [-2.363, -11.2, 14.261], [-6.84, -6.382, 14.286], [-6.827, -13.239, 14.256], [-11.914, -22.427, 16.196], [-11.949, -19.702, 16.769], [-11.943, -16.776, 16.73], [-11.903, -14.01, 16.247], [-11.93, -25.201, 16.812], [-8.971, -22.445, 16.813], [-8.961, -19.635, 16.478], [-8.946, -16.768, 16.218], [-8.97, -13.977, 16.716], [-8.982, -25.204, 16.282], [-14.912, -22.42, 16.263], [-14.874, -19.652, 16.692], [-14.886, -16.8, 16.665], [-14.848, -14.026, 16.685], [-14.9, -25.192, 16.721], [-13.4, -21.093, 16.823], [-13.396, -18.246, 16.709], [-13.371, -15.39, 16.741], [-13.382, -12.603, 16.678], [-13.397, -23.753, 16.819], [-10.47, -21.066, 16.84], [-10.435, -18.209, 16.684], [-10.441, -15.398, 16.788], [-10.457, -12.605, 16.87], [-10.456, -23.794, 16.85], [-7.503, -21.051, 16.826], [-7.508, -18.188, 16.71], [-7.519, -15.419, 16.788], [-7.513, -12.569, 16.875], [-7.506, -23.813, 16.814], [-13.41, -23.78, 18.878], [-13.407, -21.035, 18.907], [-13.407, -18.217, 18.846], [-13.392, -15.4, 18.86], [-13.395, -12.622, 18.871], [-10.461, -23.814, 18.875], [-10.456, -21.014, 18.888], [-10.426, -18.204, 18.859], [-10.447, -15.413, 18.847], [-10.45, -12.618, 18.883], [-7.489, -23.813, 18.879], [-7.479, -21.006, 18.874], [-7.514, -18.202, 18.885], [-7.501, -15.424, 18.864], [-7.5, -12.612, 18.873], [-11.921, -22.412, 18.967], [-11.928, -19.61, 18.882], [-11.926, -16.818, 18.868], [-11.924, -14.013, 18.928], [-11.934, -25.205, 18.913], [-8.97, -22.413, 18.906], [-8.971, -19.615, 18.881], [-8.975, -16.811, 18.913], [-8.968, -14.011, 18.887], [-8.977, -25.203, 18.949], [-14.898, -22.412, 18.938], [-14.886, -19.607, 18.859], [-14.879, -16.814, 18.833], [-14.892, -14.013, 18.878], [-14.872, -25.208, 18.874], [-11.929, -22.409, 21.07], [-11.929, -19.61, 21.07], [-11.929, -16.812, 21.07], [-11.929, -14.013, 21.07], [-11.929, -25.208, 21.07], [-8.973, -22.409, 21.07], [-8.973, -19.61, 21.07], [-8.973, -16.812, 21.07], [-8.973, -14.013, 21.07], [-8.973, -25.208, 21.07], [-14.885, -22.409, 21.07], [-14.885, -19.61, 21.07], [-14.885, -16.812, 21.07], [-14.885, -14.013, 21.07], [-14.885, -25.208, 21.07], [-13.407, -21.01, 21.07], [-13.407, -18.211, 21.07], [-13.407, -15.412, 21.07], [-13.407, -12.614, 21.07], [-13.407, -23.808, 21.07], [-10.451, -21.01, 21.07], [-10.451, -18.211, 21.07], [-10.451, -15.412, 21.07], [-10.451, -12.614, 21.07], [-10.451, -23.808, 21.07], [-7.495, -21.01, 21.07], [-7.495, -18.211, 21.07], [-7.495, -15.412, 21.07], [-7.495, -12.614, 21.07], [-7.495, -23.808, 21.07], [-13.407, -23.808, 23.182], [-13.407, -21.01, 23.182], [-13.407, -18.211, 23.182], [-13.407, -15.412, 23.182], [-13.407, -12.614, 23.182], [-10.451, -23.808, 23.182], [-10.451, -21.01, 23.182], [-10.451, -18.211, 23.182], [-10.451, -15.412, 23.182], [-10.451, -12.614, 23.182], [-7.495, -23.808, 23.182], [-7.495, -21.01, 23.182], [-7.495, -18.211, 23.182], [-7.495, -15.412, 23.182], [-7.495, -12.614, 23.182], [-11.929, -22.409, 23.182], [-11.929, -19.61, 23.182], [-11.929, -16.812, 23.182], [-11.929, -14.013, 23.182], [-11.929, -25.208, 23.182], [-8.973, -22.409, 23.182], [-8.973, -19.61, 23.182], [-8.973, -16.812, 23.182], [-8.973, -14.013, 23.182], [-8.973, -25.208, 23.182], [-14.885, -22.409, 23.182], [-14.885, -19.61, 23.182], [-14.885, -16.812, 23.182], [-14.885, -14.013, 23.182], [-14.885, -25.208, 23.182]]}, "notes_on_the_results": {"warnings": ["The first layer has been pulled out of shape. For 1 of its 15 Ti, the nearest atom of the film's other layers is 2.77 Å away, against 2.11 Å as it was laid. Parting the film just behind that layer wasn't calculated.", "The ceramic's top, from which the height is taken, is at its highest Ni, and 0.30 Å above the bare face's. Of the atoms in its outer 1 Å, 6 of 16 Ni have risen by 0.12 to 0.47 Å, 1 of 8 Si has risen by 0.22 Å, 2 of 16 Ni have sunk by 0.11 Å and 3 of 8 Si have sunk by 0.16 to 0.19 Å. The rest have kept their heights within 0.1 Å.", "To fit the cell, the film's area is reduced by over 5%. The metal's surface energy is that strained film's. The comparison with measurements used unstrained ones, so it doesn't test this one.", "The work to part, the contact angle and any cap on the work of adhesion are the strained film's too. A thick film or a drop would shed the strain, and its values would need a less strained cell."]}, "run_times": ["search of a film's placings with PET-MAD (240 atoms): 303 s on 16 vCPUs (AMD EPYC).", "r²SCAN+rVV10 relaxation of a slab, 5 runs (120 to 240 atoms): 59 to 1,349 s each on 16 vCPUs (AMD EPYC, Intel Xeon).", "r²SCAN+rVV10 relaxation of a metal's crystal and slab, 2 runs (16 atoms): 81 to 102 s each on 16 vCPUs (Intel Xeon)."]}